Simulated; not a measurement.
{"formula": "Ca2Al2Sn2O9", "space_group": "Pbcn", "property": "point defect", "of": {"defect": "Ca vacancy"}, "method": {"name": "r²SCAN supercell at one k-point, searched from several starting structures in PBEsol, corrected for its size, and set against HSE06's band edges", "program": "VASP 6.6.1, with our DFT code for the band edges and the permittivity, and pydefect 0.10.1 for the correction", "known_error": "This sort of defect wasn't checked systematically, but donors' levels deeper than 0.1 eV were 0.4 eV from measured ones on average, and anion vacancies' 0.6 eV, and localised holes were up to 0.8 eV too deep; formation energies were 0.5 eV off for Schottky and Frenkel pairs, nearly all in halides, and a like calculation of neutral oxygen vacancies was 0.8 eV off."}, "notes": ["Charges from +4 to −2 were calculated, in a supercell of 120 atoms whose images lie 10.5 Å apart. There, at one mean-value k-point, away from Γ, VASP relaxed 56 defect structures with PBEsol, and then, with r²SCAN, the best at each charge that the defect held. A relaxation stops, often at its first step in the second functional, once it is predicted to gain under 4 meV more in the first or 8 meV in the second, and that gain is counted. One that runs out of steps may have up to 50 meV left. The size correction (after Kumagai and Oba) uses a static permittivity of 9.0 to 9.9 by axis.", "At a charge of 0 or above, the vacancy's holes can bond the anions around it in many ways. So further starting structures brought those anions together, or moved one towards the empty site. The most promising new structures, if any, were also relaxed in r²SCAN, and count where it finds them clearly lower. A still lower one isn't ruled out.", "The remaining notes are on the crystal's structure and ground state.", "The gap in r²SCAN is typically 20 to 30% too narrow, by our tests."], "caution": "Some of these results are doubtful; see the notes after them.", "structure": {"cell": {"a": 8.995, "b": 5.5, "c": 14.914}, "sites": [["Ca", "8d", 0.0669, 0.1376, 0.1459], ["Al", "8d", 0.1568, 0.3093, 0.5286], ["Sn", "8d", 0.1554, 0.3661, 0.834], ["O", "4c", 0, 0.4732, 0.25], ["O", "8d", 0.0146, 0.2279, 0.9259], ["O", "8d", 0.1618, 0.3089, 0.4095], ["O", "8d", 0.1674, 0.0353, 0.7723], ["O", "8d", 0.2271, 0.4199, 0.0717]], "relaxed_in": "r²SCAN", "starting_structure": "a measured one from the Crystallography Open Database"}, "values": {"host_band_gap_eV": 4.84, "stable_charges": null, "transition_levels": [{"charges": "0/-1", "above_valence_band_eV": null, "below_conduction_band_eV": null}, {"charges": "-1/-2", "above_valence_band_eV": 2.08, "below_conduction_band_eV": 2.76, "kind": "hole localised at the defect"}], "formation_energy_with_fermi_level_at_valence_band_top_eV": {"+2": 3.34, "0": null, "-1": 5.78, "-2": 7.86}, "formation_energy_with_fermi_level_in_mid_gap_eV": 3.02, "growth_for_these_energies": {"favours_the_defect": "most", "chemical_potentials_from_elements_at_0_K_eV": {"Ca": -5.93}, "in_equilibrium_with": ["O₂ gas at 1000 K and 1 bar", "solid Al₂O₃ from the Materials Project", "solid SnO₂ from the Materials Project"]}, "opposite_growth": {"chemical_potentials_from_elements_at_0_K_eV": {"Ca": -3.58}, "in_equilibrium_with": ["elemental Sn", "solid CaAl₂O₄ from the Materials Project", "solid Ca₂SnO₄ from the Materials Project"], "adds_to_formation_energy_eV": 2.35}, "unpaired_electrons": {"-1": 1, "-2": 0}, "capture_of_a_carrier": {"charge_before": -1, "captures": "electron", "zero_phonon_line_eV": 2.76, "relaxation_energy_eV": 1.22, "mean_phonon_energy_meV": 63, "huang_rhys_factor": 19.2, "classical_barrier_to_nonradiative_capture_eV": 0.48, "emission_peak_if_radiative_eV": 1.54, "emission_width_at_300_K_eV": 0.71}}, "ground_state": {"method": "r²SCAN", "program": "our DFT code", "energy_above_hull_meV_per_atom": 0, "magnetic_order": "none"}, "notes_on_the_results": {"notes": ["Aligned by the mean electrostatic potential, HSE06's valence-band top lies 0.83 eV below r²SCAN's, and its conduction-band bottom 0.21 eV above r²SCAN's, whose gap is 3.79 eV with the supercell's settings. These values leave out spin–orbit coupling, which hardly changes the ground state's gap. Unless it is said below, a deep level stays put while those edges move, so its depth changes by that edge's shift.", "The level (0/−1) isn't given: a further hole may well be held like the one before it, but this method can't show how deeply. At the level (−1/−2) the hole is localised on a single O (one with 1 Al and 1 Sn neighbours). Its energy is taken from the orbital that it empties, in the distorted cell with that orbital filled, since r²SCAN would spread it out, and moves with the valence-band top from r²SCAN to HSE06.", "At a charge of −2, its 7 nearest O (at first 2.30 to 2.61 Å away) move by up to 0.3 Å outwards. At a charge of +2, one O atom nearby moves 2.1 Å, into the empty site, and then has 2 O at 1.39 to 1.64 Å. At a charge of −1 the defect has the localised hole. 83% of its orbital is on one O. The O's bond to Al, of 1.72 Å, lengthens by 0.08 Å, and its bond to Sn, of 2.00 Å, lengthens by 0.13 Å.", "At a charge of −1 the defect can capture an electron from the conduction-band bottom, which frees 2.76 eV. The atoms then move, by 2.3 amu^½ Å in mass-weighted distance, and give 1.22 eV to phonons, so the emission peaks at 1.54 eV. Of that relaxation, 0.31 eV is the correction for the cell's size, mostly for the ions' polarisation beyond it. The motion and its forces are only those within the cell. By the forces that set off that motion, the phonons' mean energy is 63 meV, and so the Huang–Rhys factor is 19. That makes the band 0.65 eV wide at half its height in the cold, and 0.71 eV at 300 K. The two states' parabolas cross 0.48 eV up, which is the classical barrier to capture without light. Any error in HSE06's gap passes into these energies. Stiff modes rule the phonons' mean energy, so the Huang–Rhys factor is a lower bound. In our tests in GaN, this method's emission peaks were 0.15 to 0.9 eV too low.", "These further numbers aren't settled. A state at a charge of 0 isn't counted, since this method can't put a further, loosely held hole on the same footing as the trapped first one. If it is counted, then by r²SCAN's own states, at +4, +3, +2, +1, 0, −1 and −2, without the trapped one, (+1/0) lies 0.95 eV above the valence-band top, and (0/−1) lies 1.15 eV above the valence-band top.", "With the Fermi level at the valence-band top, Sn on Ca's site and a distant vacancy of Sn together cost 2.2 eV less, so there this vacancy may turn into such a pair. By this method a hole also traps itself in the perfect crystal, by 0.80 eV, so no more than the rest of its depth binds it to the defect. Whether a charge more positive than 0 is stable isn't known, since that turns on an energy that this method can't give.", "These numbers aren't settled, and are only for information. The charges that came out stable are +2, −1 and −2. With the Fermi level at the valence-band top, the formation energy came out at 4.34 eV at a charge of +4, 4.19 eV at +1 and 5.53 eV or less at 0. A bound isn't a run's energy, but that of the next charge with a weakly bound carrier added. Counted from the valence-band top, the runs put the level (+2/−1) at 0.81 eV.", "O₂ is taken as no richer than at 1000 K and 1 bar, and all else is at 0 K. With the Fermi level less than 0.91 eV below the conduction-band bottom its energy is below zero, so it would form until it had pushed the Fermi level back.", "Only the nearest neighbours are listed, so longer bonds may be left out. HSE06 often makes so wide a gap too narrow, by a few tenths of an eV or, in the widest, by over 2 eV, so levels may lie further from one edge or both than is given, and one just inside the true gap may be missed. The edges' error also passes into the formation energies of charged states, and of those with a shallow or localised carrier."]}, "run_times": {"this_property": ["Our DFT code, HSE06 single point with band energies (60 atoms, 8 k-points, bands at 1 k-point): 2.9 min on 32 vCPUs (Intel Xeon).", "Our DFT code, r²SCAN single point with band energies (60 atoms, 30 k-points, bands at 4 k-points): 17 s on 16 vCPUs (Intel Xeon).", "Our DFT code, r²SCAN DFPT Γ-point phonons, permittivity and Born charges with their ground state (60 atoms, 12 k-points, further k-points of its own for the field's response): 10 s on one H100 GPU.", "pydefect, finite-size charge corrections, 51 runs: 2 to 9 s each on 4 vCPUs (AMD EPYC), summing to 2.6 min.", "Its runs, timed or not, include those on the perfect crystal, and any on an element, but not those behind its hull of competing phases."]}}